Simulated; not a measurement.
{"formula": "Ag5AlCl8", "space_group": "I-4m2", "property": "refractive index and optical absorption", "method": {"name": "r²SCAN+rVV10 by independent particles, moved to HSE06's gap, without excitons, local fields, phonons or spin–orbit coupling", "program": "dft", "known_error": "In our tests on 54 crystals with direct gaps over 1.2 eV, it missed the refractive index measured below the gap by 3% on average, while Abbe numbers were about a quarter too high, and absorption near the edge was often only half the measured."}, "notes": ["The onsets share the error of HSE06's gap. In our tests on 80 compounds of Cu or Ag, HSE06 missed the measured gap by 0.35 eV on average, and was usually too narrow.", "The remaining notes are on the crystal's structure and ground state.", "r²SCAN+rVV10 puts Cu's and Ag's filled d levels too high, so such a compound's gap is typically 1 to 2 eV too narrow, and can close."], "structure": {"cell": {"a": 8.053, "c": 11.951}, "sites": [["Ag", "2a", 0, 0, 0], ["Ag", "8h", 0.3169, 0.8169, 0.25], ["Al", "2c", 0, 0.5, 0.25], ["Cl", "8i", 0.2851, 0, 0.0864], ["Cl", "8i", 0.2719, 0, 0.6549]], "relaxed_in": "r²SCAN+rVV10", "starting_structure": "a calculated one from the Alexandria database"}, "values": {"refractive_index_at_long_wavelengths": 1.78, "electronic_permittivity": 3.17, "refractive_index_at_589_nm": 1.82, "refractive_index_at_589_nm_by_polarisation": {"across c": 1.82, "along c": 1.83}, "birefringence_at_long_wavelengths": 0.007, "birefringence_at_589_nm": 0.015, "abbe_number": 25, "onset_of_direct_absorption_at_1_per_μm_eV": 3.28, "onset_above_band_gap_eV": 0.09, "onset_of_direct_absorption_at_10_per_μm_eV": 4.31, "direct_absorption_at_589_nm_per_μm": 0, "efficiency_of_an_ideal_solar_cell_0.5_μm_thick_by_direct_absorption_percent": 2.1}, "ground_state": {"method": "r²SCAN+rVV10", "program": "dft", "energy_above_hull_meV_per_atom": 102, "magnetic_order": "none"}, "notes_on_the_results": {"notes": ["Every transition is moved up by 1.05 eV, which makes the least direct gap 3.22 eV, as in HSE06. The band gap in HSE06 is 3.19 eV, and without phonons nothing is absorbed between the two.", "The transition across r²SCAN+rVV10's least direct gap, at Γ, is weak: its Kane energy 2|p|²/m is 0.54 eV, as a mean over polarisations (0.00 across c and 1.6 along c). No transition at that point up to 3.0 eV higher has a mean Kane energy of 1 eV.", "Some polarisation reaches 1 per μm at 3.23 eV, and at 3.67 eV all of them do, a spread of 0.45 eV. By axis, it is first reached at 3.67 eV across c and 3.23 eV along c.", "Up to 10 eV, the mean ε₂, smoothed by 0.1 eV, has peaks of 0.80 at 4.3 eV, 0.55 at 5.0 eV and 3.4 at 8.8 eV.", "Sunlight (AM1.5G) offers 1.1 mA/cm² above the band gap of 3.19 eV, of which a film 500 nm thick on a mirror, with no reflection at its front, absorbs 0.8. With only the radiative loss of a perfect absorber with that gap, a film's efficiency would be 2.1%."]}, "run_times": {"this_property": ["HSE06 single point with band energies (14 atoms, 3×3×3 k-mesh, bands at 4 k-points): 44 s on 16 vCPUs (Intel Xeon).", "r²SCAN+rVV10 single point with independent-particle optics (14 atoms, 75 k-points, 147 bands, k·p interpolation between the k-points): 1.9 min on 4 vCPUs (Intel Xeon).", "r²SCAN+rVV10 single point with independent-particle optics (14 atoms, 75 k-points, 1 k-point for the optics, 26 empty bands): 39 s on 4 vCPUs (Intel Xeon).", "Together these used 22 vCPU-minutes."]}}